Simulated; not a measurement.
{"formula": "Nb25S48", "space_group": "Cm", "property": "band gap", "method": {"name": "HSE06, without phonons or spin–orbit coupling", "program": "dft", "known_error": "In our tests HSE06 gave no result for about one crystal in 500."}, "notes": ["The remaining notes are on the crystal's structure and ground state.", "r²SCAN can give a metal moments that are too large, or that the real one lacks, and can choose the wrong order."], "caution": "The crystal's structure or ground state is in some doubt; see the notes after the results.", "structure": {"cell": {"a": 14.701, "b": 20.145, "c": 11.63, "beta": 121.86}, "sites": [["Nb", "2a", 0, 0, 0], ["Nb", "2a", 0.0023, 0, 0.5047], ["Nb", "2a", 0.2662, 0, 0.6812], ["Nb", "2a", 0.4819, 0, 0.99], ["Nb", "2a", 0.4909, 0, 0.4941], ["Nb", "4b", -0.0084, 0.4165, 0.2432], ["Nb", "4b", -0.0003, 0.0808, 0.2533], ["Nb", "4b", 0, 0.0844, 0.7485], ["Nb", "4b", -0.0008, 0.1655, 0.5062], ["Nb", "4b", -0.0053, 0.251, 0.7506], ["Nb", "4b", 0.4828, 0.0831, 0.7427], ["Nb", "4b", 0.4932, 0.1665, 0.4993], ["Nb", "4b", 0.4912, 0.1667, 0.9974], ["Nb", "4b", 0.4965, 0.2511, 0.2507], ["Nb", "4b", 0.4974, 0.3333, 1.0003], ["S", "2a", 0.1246, 0, 0.2493], ["S", "2a", 0.1291, 0, 0.7547], ["S", "2a", 0.3596, 0, 0.5647], ["S", "2a", 0.3641, 0, 0.0824], ["S", "2a", 0.6076, 0, 0.7434], ["S", "2a", 0.6126, 0, 0.2407], ["S", "2a", 0.8751, 0, 0.0833], ["S", "2a", 0.878, 0, 0.5872], ["S", "4b", 0.1086, 0.4187, 0.9907], ["S", "4b", 0.1189, 0.252, 0.9999], ["S", "4b", 0.1138, 0.3366, 0.7474], ["S", "4b", 0.1197, 0.2511, 0.5006], ["S", "4b", 0.1225, 0.0843, 0.9998], ["S", "4b", 0.1159, 0.4174, 0.4949], ["S", "4b", 0.1213, 0.1664, 0.2501], ["S", "4b", 0.1227, 0.17, 0.7538], ["S", "4b", 0.1177, 0.3336, 0.2462], ["S", "4b", 0.129, 0.0831, 0.5064], ["S", "4b", 0.3584, 0.0896, 0.8316], ["S", "4b", 0.3659, 0.1687, 0.5785], ["S", "4b", 0.3738, 0.3358, 0.0856], ["S", "4b", 0.3736, 0.3336, 0.5855], ["S", "4b", 0.3686, 0.0846, 0.329], ["S", "4b", 0.3691, 0.1696, 0.0844], ["S", "4b", 0.3702, 0.2524, 0.8337], ["S", "4b", 0.3749, 0.4172, 0.8335], ["S", "4b", 0.3728, 0.2522, 0.3355], ["S", "4b", 0.3784, 0.4174, 0.3383]], "relaxed_in": "r²SCAN", "starting_structure": "a calculated one from the Materials Project"}, "values": {"band_gap_eV": null}, "ground_state": {"method": "r²SCAN", "program": "dft", "energy_above_hull_meV_per_atom": 0, "band_gap_eV": 0.0, "magnetic_order": "antiferromagnetic", "kind_of_order_is_decided_in_this_method": false}, "notes_on_the_results": {"notes": ["HSE06 gave no result. By the plan of the DFT code, the quick way to the hybrid's levels needs more memory than this cell's run had here, and no run with more gave a result. Another build or program may need far less.", "The remaining notes are on the crystal's structure and ground state.", "The magnetic order is undecided, since the lowest states are too close to rank with confidence."]}, "run_times": {"this_property": ["The DFT code, check of an input that wasn't run, unfinished: 6 s on 32 vCPUs (Intel Xeon)."]}}